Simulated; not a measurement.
{"formula": "Li4MnFeO6", "space_group": "C2", "property": "refractive index and optical absorption", "method": {"name": "r²SCAN+U by independent particles, moved to HSE06's gap, without excitons, local fields, phonons or spin–orbit coupling", "program": "dft", "known_error": "We have no test on magnets, and in our tests on 54 other crystals with direct gaps over 1.2 eV, it missed the refractive index measured below the gap by 3% on average."}, "notes": ["HSE06 can hold up moments and open a false gap in a compound that is really a metal, as many with one d electron or a mixed valence are.", "The onsets share the error of HSE06's gap. In our tests on 44 magnetic insulators of 3d metals, HSE06 missed the measured gap, mostly an edge of absorption, by 0.7 eV on average, and was usually too wide.", "The remaining notes are on the crystal's structure and ground state.", "In our tests on oxides, the gap in r²SCAN with a U missed measured ones by 0.5 eV on average, and was about as often too wide as too narrow.", "r²SCAN+U can choose the wrong magnetic order, or give one to a crystal that really has none."], "caution": "Some of these results are doubtful; see the notes after them.", "values": {"refractive_index_at_long_wavelengths": 2.34, "electronic_permittivity": 5.51, "refractive_index_at_589_nm": 2.07, "refractive_index_at_589_nm_by_polarisation": {"at 36° from c": 1.6, "along b": 2.08, "at 18° from a": 2.53}, "birefringence_at_long_wavelengths": 0.305, "birefringence_at_589_nm": 0.925, "abbe_number": null, "onset_of_direct_absorption_at_1_per_μm_eV": 1.91, "onset_above_band_gap_eV": 0.22, "onset_of_direct_absorption_at_10_per_μm_eV": 2.02, "direct_absorption_at_589_nm_per_μm": 11, "efficiency_of_an_ideal_solar_cell_0.5_μm_thick_by_direct_absorption_percent": 12.3}, "structure": {"cell": {"a": 4.91, "b": 8.67, "c": 4.98, "beta": 108.28}, "sites": [["Li", "2a", 0, 0, 0], ["Li", "2a", 0, 0.3187, 0], ["Li", "2a", 0, 0.65, 0], ["Li", "2b", 0, 0.1577, 0.5], ["Mn", "2b", 0, 0.4963, 0.5], ["Fe", "2b", 0, 0.829, 0.5], ["O", "4c", 0.2229, 0.653, 0.7288], ["O", "4c", 0.2372, 0.4822, 0.2676], ["O", "4c", 0.243, 0.8385, 0.2814]], "relaxed_in": "r²SCAN+U (U = 1.7 eV on Mn and 2.5 eV on Fe)", "starting_structure": "a calculated one from the Open Quantum Materials Database"}, "ground_state": {"method": "r²SCAN+U", "program": "dft", "energy_above_hull_meV_per_atom": 10, "magnetic_order": "antiferromagnetic"}, "notes_on_the_results": {"notes": ["Every transition is moved up by 1.13 eV, which makes the least direct gap 1.91 eV, as in HSE06. The band gap in HSE06 is 1.69 eV, and without phonons nothing is absorbed between the two.", "The transition across r²SCAN+U's least direct gap is weak: its Kane energy 2|p|²/m is 0.01 eV, as a mean over polarisations. No transition at that point up to 3.0 eV higher has a mean Kane energy of 1 eV.", "The polarisations' onsets lie close together: their spread, from where one reaches 1 per μm to where all do, is 0.03 eV.", "Up to 9 eV, the mean ε₂, smoothed by 0.1 eV, has peaks of 1.7 at 2.0 eV, 3.6 at 3.6 eV and 6.9 at 5.6 eV.", "Light of 589 nm lies above the direct gap, so the index there is the real part of a complex one, which we haven't tested and which can change fast with the wavelength. The mean index doesn't rise from 656 nm to 486, where it is 2.75 and 2.70, so it has no Abbe number.", "The mean indices, the absorption, its onsets and the efficiency are from n and k averaged over the three principal polarisations, whose permittivities are the eigenvalues of the complex tensor. The electronic permittivity is the mean of those eigenvalues in the static limit, and so needn't be the mean index squared. At 589 nm the three polarisations have indices of 1.60, 2.08 and 2.53, and coefficients 4πk/λ of 24, 6.9 and 3.6 per μm. Where the polarisations differ much, a real film or powder can be far from their mean, depending on its grains' size and orientation.", "Sunlight (AM1.5G) offers 22.8 mA/cm² above the band gap of 1.69 eV, of which a film 500 nm thick on a mirror, with no reflection at its front, absorbs 9.8 by direct transitions. With only the radiative loss of a perfect absorber with that gap, a film's efficiency would be 12.3%. That is as uncertain as the absorption near the edge.", "The shift exceeds the gap that it corrects, so the strength of the absorption near the edge is uncertain. Where that absorption is strong, the index is uncertain too, even at long wavelengths. In a magnet one shift for all transitions is crude, and those within an ion's own shell, which colour many such crystals, are missing."]}, "run_times": {"this_property": ["HSE06 single point with band energies (24 atoms, 45 k-points, bands at 7 k-points, spin-polarised): 72 s on 16 vCPUs (Intel Xeon).", "r²SCAN+U single point with independent-particle optics (24 atoms, 224 k-points, 112-point k-mesh for the optics, 153 bands, k·p interpolation between the k-points, spin-polarised): 96 s on 16 vCPUs (Intel Xeon).", "r²SCAN+U single point with independent-particle optics (24 atoms, 224 k-points, 1 k-point for the optics, 49 empty bands, spin-polarised): 45 s on 16 vCPUs (Intel Xeon).", "Together these used 57 vCPU-minutes."]}}